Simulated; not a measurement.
{"formula": "GaAlSb2", "space_group": "P-4m2", "property": "a dopant's or impurity's charge states, levels and formation energy", "of": {"defect": "Hf on Ga's site"}, "series": ["Guests on Ga's site in GaAlSb2 (P-4m2)", "Hf on Ga's site in different crystals"], "results": {"r²SCAN+rVV10": {"method": {"name": "r²SCAN+rVV10 supercell at one k-point, searched from several starting structures in PBEsol, corrected for its size, and set against HSE06's band edges, with the energies of the states that are stable or nearly so from a larger supercell of 96 atoms at four k-points", "program": "VASP 6.6.1 for the supercells and the alignment of the band edges, and our DFT code for the host's permittivities, gap in HSE06 and competing phases, with our own scripts for the search, the relaxations and the size correction", "known_error": "As it's run here, against 33 measured levels of 4d and 5d metals on a site (21 in Si or Ge), this method was 0.18 eV off on average, or 14% of the gap (35% at worst), and mostly too high, where guessing mid-gap is 26% off. Any that it didn't find in the gap (5) count as at its edge. That passed our mark. As it's run here, 16 levels of single donors were 0.12 eV from measured ones on average, or 39% of their mean depth. It gave no value for 4 more, which may be the harder ones. The tests of the method as it's run here weren't blind: the calculation, and our rules for which values count, were refined after results on those cases had been seen, though nothing was fitted to them. With earlier builds and no larger supercell, a blind test missed our pass mark on 20 donors, whose depths were 0.15 eV from measured ones on average (75% of the mean depth). Formation energies were checked only for 8 interstitial 3d metals in Si, and were 0.43 eV (16%) from measured ones on average, and mostly too low.", "formation_energies": "They are VASP's, all lowered by 0.03 eV, which is our DFT code's difference from it on single points at a charge of +1, each with its own elements. That is because VASP's PAW files here are lighter."}, "values": {"host_band_gap_in_HSE06_eV": 1.09, "stable_charges": [1, 0], "transition_levels": [{"charges": "+1/0", "above_valence_band_eV": 0.83, "below_conduction_band_eV": 0.26}], "formation_energy_with_fermi_level_at_valence_band_top_eV": {"+1": 1.73, "0": 2.56, "-1": 3.97, "-2": 5.38}, "formation_energy_with_fermi_level_in_mid_gap_eV": 2.28, "growth_for_these_energies": {"favours_the_defect": "most", "chemical_potentials_from_elements_at_0_K_eV": {"Hf": -1.19, "Ga": -0.2}, "in_equilibrium_with": ["solid GaSb from the Materials Project", "solid Hf₂GaSb₃ from the Materials Project"]}, "unpaired_electrons": {"+1": 0, "0": 1}, "capture_of_a_carrier": {"check_of_the_relaxation_energy": {"method": "r²SCAN+rVV10 in VASP, on its own structures, corrected for each cell's size", "in_the_first_supercell_at_one_k_point_eV": 0.07, "in_96_atoms_with_four_k_points_eV": 0.05}, "charge_before": 0, "captures": "hole", "zero_phonon_line_eV": 0.83, "relaxation_energy_eV": 0.07, "mean_phonon_energy_meV": null, "huang_rhys_factor": null, "classical_barrier_to_nonradiative_capture_eV": null, "emission_peak_if_radiative_eV": 0.76, "emission_width_at_300_K_eV": 0.14}}, "bader_charges": {"method": "Bader's partition of r²SCAN+rVV10's density in our DFT code, on VASP's structures and spins, in units of e. They are usually much smaller than formal charges.", "by_the_cell's_charge": {"+1": {"guest": 1.61, "atom_that_it_replaces": 0.4, "nearest_neighbours": [{"element": "Sb", "count": 4, "mean_charge": -1.35, "in_the_perfect_crystal": -1.12}]}, "0": {"guest": 1.46, "atom_that_it_replaces": 0.4, "nearest_neighbours": [{"element": "Sb", "count": 4, "mean_charge": -1.38, "in_the_perfect_crystal": -1.12}]}}}, "second_code": {"method": "Our DFT code repeated the stable states in r²SCAN+rVV10 as single points on VASP's structures and spins, with its own PAW files and its own energies of the elements. It then searched each for a lower electronic state, with the spin free and the atoms held. The structures, the band edges, any change in a larger supercell and any hydrogen-like estimate are taken from the first calculation, so those aren't checked.", "levels_above_valence_band": {"(+1/0)": {"VASP_eV": 0.83, "dft_eV": 0.83, "difference_as_percent_of_the_gap": 0.4}}, "formation_energy_from_the_elements_in_mid_gap": {"VASP_eV": 1.31, "dft_eV": 1.28, "difference_as_percent": -2.4}, "search_by_charge": {"+1": "It found no state more than 0.05 eV lower.", "0": "It found no state more than 0.05 eV lower."}}, "g0w0": {"method": "Our DFT code ran G₀W₀ from r²SCAN, without spin–orbit coupling, on the host's own cell, with a k-mesh of 5×5×3, and on the defect's closed shells, with the supercell's 48 sites and one k-point. A closed shell's quasiparticle gives the level with the atoms held, and our own code corrects that for the cell's size, taking its charge as a point. VASP's energy of the relaxation that follows is added where an electron leaves, and subtracted where one arrives. A level that takes several electrons at once is the mean of its steps. These levels weren't converged in the cell's size or checked against measurements, and a d or f level can depend strongly on the functional from which G₀W₀ starts.", "host's_gap_eV": 1.2, "levels": {"(+1/0)": {"r²SCAN+rVV10's_level_as_percent_of_HSE06's_gap": 76, "G₀W₀'s_level_above_its_valence_band_eV": 0.97, "as_percent_of_its_gap": 81, "steps": [{"from_charge": 1, "to_charge": 0, "G₀W₀'s_level_with_the_atoms_held_eV": 1.03, "r²SCAN+rVV10's_relaxation_energy_eV": 0.06}]}}}}, "HSE06": {"method": {"name": "HSE06 supercell at one k-point, with the atoms relaxed from where r²SCAN+rVV10 left them after a search in PBEsol, and corrected for its size, with r²SCAN+rVV10's changes of energy in a larger supercell of 96 atoms at four k-points", "program": "Our DFT code, after the semilocal runs in VASP 6.6.1, with our own scripts for the search, the relaxations and the size correction", "known_error": "As it's run here, against 33 measured levels of 4d and 5d metals on a site (21 in Si or Ge), this method was 0.12 eV off on average, or 10% of the gap (32% at worst), and mostly too high, where guessing mid-gap is 26% off. Any that it didn't find in the gap (6) count as at its edge. That passed our mark. As it's run here, 19 levels of single donors were 0.10 eV from measured ones on average, or 32% of their mean depth. It gave no value for 1 more, which may be the harder ones. The tests of the method as it's run here weren't blind: the calculation, and our rules for which values count, were refined after results on those cases had been seen, though nothing was fitted to them. With an earlier build of VASP, no larger supercell and the atoms held, a blind test missed our pass mark on 20 donors, whose depths were 0.13 eV from measured ones on average (59% of the mean depth)."}, "values": {"host_band_gap_eV": 1.09, "stable_charges": [1, 0], "transition_levels": [{"charges": "+1/0", "above_valence_band_eV": 0.79, "below_conduction_band_eV": 0.3}], "capture_of_a_carrier": {"check_of_the_relaxation_energy": {"method": "r²SCAN+rVV10 in VASP, on its own structures, corrected for each cell's size", "in_the_first_supercell_at_one_k_point_eV": 0.07, "in_96_atoms_with_four_k_points_eV": 0.05}, "charge_before": 0, "captures": "hole", "zero_phonon_line_eV": 0.79, "relaxation_energy_eV": 0.07, "mean_phonon_energy_meV": null, "huang_rhys_factor": null, "classical_barrier_to_nonradiative_capture_eV": null, "emission_peak_if_radiative_eV": 0.72, "emission_width_at_300_K_eV": 0.14}}}, "DD-RSH-CAM": {"method": {"name": "DD-RSH-CAM supercell at one k-point, with the atoms relaxed from where r²SCAN+rVV10 left them after a search in PBEsol, and corrected for its size, with r²SCAN+rVV10's changes of energy in a larger supercell of 96 atoms at four k-points", "program": "Our DFT code, after the semilocal runs in VASP 6.6.1, with our own scripts for the search, the relaxations and the size correction", "known_error": "As it's run here, against 31 measured levels of 4d and 5d metals on a site (21 in Si or Ge), this method was 0.17 eV off on average, or 13% of the gap (32% at worst), and mostly too high, where guessing mid-gap is 25% off. Any that it didn't find in the gap (6) count as at its edge. That passed our mark. It gave no value for 2 more. As it's run here, 20 levels of single donors were 0.15 eV from measured ones on average, or 50% of their mean depth, and mostly too deep. The tests of the method as it's run here weren't blind: the calculation, and our rules for which values count, were refined after results on those cases had been seen, though nothing was fitted to them. With an earlier build of VASP, no larger supercell and the atoms held, a blind test missed our pass mark on 17 donors, whose depths were 0.19 eV from measured ones on average (79% of the mean depth)."}, "values": {"host_band_gap_eV": 1.16, "stable_charges": [1, 0], "transition_levels": [{"charges": "+1/0", "above_valence_band_eV": 0.8, "below_conduction_band_eV": 0.36}], "capture_of_a_carrier": {"check_of_the_relaxation_energy": {"method": "r²SCAN+rVV10 in VASP, on its own structures, corrected for each cell's size", "in_the_first_supercell_at_one_k_point_eV": 0.07, "in_96_atoms_with_four_k_points_eV": 0.05}, "charge_before": 0, "captures": "hole", "zero_phonon_line_eV": 0.8, "relaxation_energy_eV": 0.07, "mean_phonon_energy_meV": null, "huang_rhys_factor": null, "classical_barrier_to_nonradiative_capture_eV": null, "emission_peak_if_radiative_eV": 0.73, "emission_width_at_300_K_eV": 0.14}}}}, "agreement": "The functionals r²SCAN+rVV10, HSE06 and DD-RSH-CAM agree that this defect can turn positive (a donor level), and that it is stable at a charge of +1 and 0. A level counts here however deep it is, and needn't dope the crystal. The one level that can be compared is (+1/0): r²SCAN+rVV10, HSE06 and DD-RSH-CAM put it 76%, 72% and 69% of the way up their gaps, and differ by 7% of the gap. These results aren't independent: the hybrids start from r²SCAN+rVV10's structures and spins, or from each other's, and try no other charge, and r²SCAN+rVV10 takes HSE06's band edges.", "formation_energy_from_the_elements_in_mid_gap": {"about": "The guest comes from its element at 0 K, and any atom that it replaces returns to its own, so no compound limits their chemical potentials. The Fermi level is in the middle of HSE06's gap, and each method has its own lowest charge there. The elements have r²SCAN's structures and magnetic orders in each method, but for weak moments and moves worth under 0.05 eV, and any change that r²SCAN found in a larger supercell is added in each. Unless it's noted otherwise, the r²SCAN and rev-vdW-DF2 values are VASP's, shifted by our DFT code's difference from it on single points in r²SCAN. The HSE06 value comes from the same code and supercells as its levels, with no dispersion forces. The rev-vdW-DF2 value comes from single points in VASP on r²SCAN's structures and spins, at each charge within 0.5 eV of the lowest in r²SCAN. HSE06's and rev-vdW-DF2's formation energies haven't been checked against measurements. HSE06's value rests on elemental Hf, and a hybrid is poorly suited to a metal with partly filled d bands.", "r²SCAN+rVV10": {"program": "VASP, shifted towards our DFT code", "charge": 1, "energy_eV": 1.28}, "HSE06": {"program": "our DFT code", "charge": 1, "energy_eV": 1.42, "by_charge_with_fermi_level_at_valence_band_top_eV": {"+1": 0.87, "0": 1.67}}, "rev-vdW-DF2": {"program": "VASP, shifted towards our DFT code", "charge": 1, "energy_eV": 1.45}, "agreement": {"on_the_sign": "they agree", "spread_eV": 0.17, "spread_as_percent_of_the_mean_size": 12}}, "explaining_quantities": {"about": "These are for the first supercell, and the charges that came out stable, except those whose energy is only an estimate. Each functional relaxes from the last one's structure, and stops once it's predicted to gain under 8 meV more (16 in r²SCAN, after its first step), so distances may be a few hundredths of an Å off its own minimum, or still the last one's. One k-point can split bonds that should be equal, by as much as 6% for a soft centre in a narrow gap, and so a splitting of that size doesn't show a real distortion. A guest's move off its site may be false too. Orbitals are Kohn–Sham ones at the supercell's one k-point, which misses the band edges, and count from that functional's own valence-band top with no correction for the cell's charge, so they aren't transition levels. The nearest atoms needn't all be bonded.", "host_band_edges_on_r²SCAN+rVV10's_structure_with_the_mean_potentials_aligned": {"r²SCAN+rVV10": {"valence_band_top_eV": 0.0, "conduction_band_bottom_eV": 0.73}, "HSE06": {"valence_band_top_eV": -0.23, "conduction_band_bottom_eV": 0.86}}, "host_static_permittivity_in_r²SCAN_principal_values": [13.6, 13.6, 13.6], "r²SCAN+rVV10": {"moments_and_shares": "within VASP's atomic spheres", "nearest_atoms_of_the_replaced_atom_Å": {"Sb": [2.65, 2.65, 2.65, 2.65]}, "by_charge": {"+1": {"nearest_atoms_Å": {"Sb": [2.79, 2.78, 2.79, 2.8]}, "guest_off_its_site_Å": 0.06, "largest_move_of_a_host_atom_Å": 0.18, "the_cell's_moment_μB": 0, "highest_filled_orbital": {"eV": -0.31, "percent_on_the_guest": 6}, "lowest_empty_orbital": {"eV": 0.81, "percent_on_the_guest": 65}}, "0": {"nearest_atoms_Å": {"Sb": [2.78, 2.78, 2.79, 2.79]}, "guest_off_its_site_Å": 0.03, "largest_move_of_a_host_atom_Å": 0.17, "the_cell's_moment_μB": 1, "moment_on_the_guest_μB": 0.47, "highest_filled_orbital": {"eV": 0.63, "percent_on_the_guest": 67}, "lowest_empty_orbital": {"eV": 1.14, "percent_on_the_guest": 70}}}}, "HSE06": {"moments_and_shares": "Hirshfeld's and Voronoi's, in our DFT code", "nearest_atoms_of_the_replaced_atom_Å": {"Sb": [2.65, 2.65, 2.66, 2.66]}, "by_charge": {"+1": {"nearest_atoms_Å": {"Sb": [2.78, 2.78, 2.78, 2.79]}, "guest_off_its_site_Å": 0.04, "largest_move_of_a_host_atom_Å": 0.16, "the_cell's_moment_μB": 0, "highest_filled_orbital": {"eV": -0.35, "percent_on_the_guest": 3}, "lowest_empty_orbital": {"eV": 1.2, "percent_on_the_guest": 43}}, "0": {"nearest_atoms_Å": {"Sb": [2.79, 2.79, 2.79, 2.79]}, "guest_off_its_site_Å": 0.04, "largest_move_of_a_host_atom_Å": 0.17, "the_cell's_moment_μB": 1, "moment_on_the_guest_μB": 0.61, "highest_filled_orbital": {"eV": 0.63, "percent_on_the_guest": 51}, "lowest_empty_orbital": {"eV": 1.57, "percent_on_the_guest": 43}}}}, "DD-RSH-CAM": {"moments_and_shares": "Hirshfeld's and Voronoi's, in our DFT code", "nearest_atoms_of_the_replaced_atom_Å": {"Sb": [2.66, 2.66, 2.66, 2.66]}, "by_charge": {"+1": {"nearest_atoms_Å": {"Sb": [2.78, 2.78, 2.78, 2.78]}, "guest_off_its_site_Å": 0.05, "largest_move_of_a_host_atom_Å": 0.16, "the_cell's_moment_μB": 0, "highest_filled_orbital": {"eV": -0.34, "percent_on_the_guest": 4}, "lowest_empty_orbital": {"eV": 1.21, "percent_on_the_guest": 42}}, "0": {"nearest_atoms_Å": {"Sb": [2.78, 2.78, 2.78, 2.78]}, "guest_off_its_site_Å": 0.04, "largest_move_of_a_host_atom_Å": 0.16, "the_cell's_moment_μB": 1, "moment_on_the_guest_μB": 0.59, "highest_filled_orbital": {"eV": 0.63, "percent_on_the_guest": 49}, "lowest_empty_orbital": {"eV": 1.53, "percent_on_the_guest": 42}}}}}, "structure": {"host": {"relaxed_in": "r²SCAN+rVV10", "relaxed_by": "our DFT code", "cell": {"a": 4.338, "c": 6.129}, "sites": [["Ga", "1a", 0, 0, 0], ["Al", "1c", 0.5, 0.5, 0.5], ["Sb", "2g", 0, 0.5, 0.2487]], "starting_structure": "an ordered model of a disordered alloy, made by putting other elements into a structure from the Materials Project or the Crystallography Open Database and relaxing it with the learned potential PET-OMat"}, "defect_in_r²SCAN+rVV10": {"supercell_vectors_Å": [[-4.338, -8.677, -6.129], [4.338, -8.677, 6.129], [-8.677, 4.338, 6.129]], "the_16_nearest_atoms_from_the_guest_by_charge_Å": {"+1": [["Sb", 0.02, 2.31, 1.55], ["Sb", 0.02, -2.32, 1.54], ["Sb", 2.27, -0.01, -1.62], ["Sb", -2.27, -0.01, -1.63], ["Al", -2.19, 2.17, 3.05], ["Al", -2.19, -2.2, 3.05], ["Al", 2.22, -2.19, 3.05], ["Al", 2.22, 2.19, 3.05], ["Ga", 0.01, 4.39, -0.1], ["Ga", 4.4, -0.01, 0.0], ["Ga", -4.4, -0.02, -0.03], ["Al", -2.16, 2.19, -3.15], ["Al", 2.19, 2.18, -3.14], ["Ga", 0.03, -4.41, -0.1], ["Al", -2.17, -2.2, -3.15], ["Al", 2.18, -2.21, -3.14]], "0": [["Sb", 0.03, -2.26, 1.61], ["Sb", 0.03, 2.26, 1.62], ["Sb", -2.3, -0.01, -1.58], ["Sb", 2.31, -0.01, -1.56], ["Ga", 0.02, 4.35, 0.02], ["Al", -2.18, 2.18, -3.08], ["Al", -2.17, -2.2, -3.08], ["Al", 2.21, 2.18, -3.07], ["Al", 2.21, -2.2, -3.06], ["Ga", 0.05, -4.37, 0.02], ["Al", -2.16, 2.17, 3.12], ["Al", -2.16, -2.2, 3.12], ["Ga", -4.4, -0.02, 0.03], ["Al", 2.22, -2.19, 3.11], ["Al", 2.22, 2.19, 3.12], ["Ga", 4.42, -0.01, 0.05]]}}}, "notes": {"on all the methods": ["Charges from +1 to −3 were calculated, in a supercell of 48 atoms whose images lie 11.5 Å apart. There, at one mean-value k-point, away from Γ, VASP relaxed 53 defect structures with PBEsol, and then, with r²SCAN+rVV10, the best at each charge that the defect held. A relaxation stops, often at its first step in the second functional, once it is predicted to gain under 4 meV more in the first or 8 meV in the second (16 after its first step), and that gain is counted. One that runs out of steps may have up to 50 meV left. The size correction (after Kumagai and Oba) uses a static permittivity of 13.6. Of the structures in PBEsol, 20 began from random distortions, at charges of +1, 0 and −1. Where PBEsol left other forms near the best there, the lowest few were relaxed in r²SCAN+rVV10 too. Last, six in PBEsol began from the best structure of a nearby charge. That stage found no clearly lower state that is counted.", "Only the nearest neighbours are listed, so longer bonds may be left out.", "Every value leaves out spin–orbit coupling, which in r²SCAN+rVV10 narrows the host's gap by 0.21 eV (28%). It is strong in the 5d shell of Hf, so any level or spin that involves that shell is less sure.", "The host was relaxed with its symmetry kept. On a coarser k-mesh that both codes took, VASP's gap with the supercell's PAW files differs from our DFT code's in HSE06 by +0.032 eV (+2.9%), and in DD-RSH-CAM by +0.132 eV (+11.2%). The conduction-band bottom is set by our DFT code's gap, so depths below it from VASP's cells would change by as much against VASP's own.", "DD-RSH-CAM's share of exact exchange comes from the electronic permittivity in r²SCAN, and wasn't made self-consistent. Fitted to the screening in the random-phase approximation on r²SCAN's bands, its inverse range is 1.15 Å⁻¹.", "The search can still miss a lower structure. In 91 settled defects of a random sample, twelve further random starting structures at each charge that they held lowered the least energy at some Fermi level by over 0.1 eV in 11, in r²SCAN's first supercell. The median of those falls was 0.4 eV (17% of the gap), and the largest 1.9 eV. Counting unstable charges too, 27 of 424 states fell by over 0.1 eV. This record's values include no such further random structures.", "To scale any error here, 0.1 eV is 9.1% of this crystal's gap in HSE06. The tests and other runs of ours that the methods' notes cite mostly used earlier builds of the programs."], "on r²SCAN+rVV10": ["Aligned by the mean electrostatic potential, HSE06's valence-band top lies 0.23 eV below r²SCAN+rVV10's, and its conduction-band bottom 0.13 eV above r²SCAN+rVV10's, whose gap is 0.73 eV with the supercell's settings. Unless it is said below, a deep level stays put while those edges move, so its depth changes by that edge's shift.", "With r²SCAN+rVV10, VASP also relaxed the states that are stable or nearly so in a larger supercell, of 96 atoms whose images lie 15.0 Å apart, and corrected them likewise. That changed their energies by +0.08 eV at +1, +0.08 eV at 0, +0.11 eV at 0 with the electron trapped and +0.21 eV at −1. In that cell they and the perfect crystal were last relaxed with four k-points in place of one, which by itself changed their energies by up to 0.06 eV, except that a state with a trapped or a widely spread carrier kept one, and takes that change from a state without it. The results include those changes, while the structures and the relaxation that follows a capture are the first cell's. Any other charge takes the change of the nearest one that was repeated without a trapped carrier. Counting from the valence-band top, the first cell alone gave (+1/0) at 0.83 eV.", "No negative state was found to be stable in the gap (though the crossing (0/−1) lies only 0.32 eV inside the conduction band).", "At a charge of +1, it has 4 Sb at 2.79 Å, where Ga had 4 Sb at 2.65 Å. At a charge of 0, with one unpaired electron and 72% of the atoms' spin on one Hf, it has 4 Sb at 2.79 Å, where Ga had 4 Sb at 2.65 Å.", "At a charge of −1 it or the atoms near it can rearrange, but the best such structure that was found misses being stable by 0.32 eV where it comes nearest: it has 1 Ga at 2.75 Å and 4 Sb at 2.76 to 2.88 Å, where Ga had 4 Sb at 2.65 Å, and lies 0.3 Å off the site, and one Ga atom has moved 1.8 Å towards the defect's site.", "These energies put the crystal 4 meV per atom above its competing phases of other formulas, which is within the functional's error, so it is taken as level with them, which narrows the chemical potentials' range or fixes them.", "At a charge of 0 the defect can capture a hole from the valence-band top, which frees 0.83 eV. The atoms then move, by 1.9 amu^½ Å in mass-weighted distance, and give 0.07 eV to phonons, so the emission peaks at 0.76 eV. Of that relaxation, 0.02 eV is the correction for the cell's size, mostly for the ions' polarisation beyond it. The motion and its forces are only those within the cell. They relax too little within the cell for the phonons' energy to be told from noise, but by a classical estimate the band is 0.14 eV wide at half its height at 300 K. As it came, that energy is 25 meV, for a Huang–Rhys factor of 2.6, which is only for information. The two states' parabolas cross 2.2 eV up, which is the classical barrier to capture without light. Any error in HSE06's gap passes into these energies. This isn't the light of a transition within Hf's own d or f shells, which wasn't calculated. With so little relaxation the barrier can't be told from noise either. In our tests of an earlier version of this method in GaN, emission peaks were 0.15 to 0.9 eV too low, or 4 to 26% of its gap.", "Where Hf has a partly filled d or f shell, its levels are less sure, since r²SCAN misplaces such a shell.", "With the Fermi level at the valence-band top, the formation energy is 7.23 eV at a charge of −3. By these runs that charge is never stable, and in a larger cell the defect may not keep it.", "The chemical potentials rest on energies at 0 K in r²SCAN+rVV10, by our DFT code, of the elements, the host and any competing phases, each relaxed within its symmetry and searched for lower magnetic states in small cells. Those phases were picked from lists of known and predicted crystals by earlier calculations and learned potentials' estimates, so one may have been missed. Unmeasured cells that seem to be only the host with a little of the guest weren't counted.", "The formation energy depends only on the difference between the two chemical potentials, and other pairs may give the same."], "on HSE06": ["Our DFT code then relaxed the perfect cell and seven of the defect's structures in HSE06, on the same lattice but without dispersion forces. The perfect cell's atoms moved by up to 0.01 Å, which gained 0.00 eV, and the defect's structures were given the same moves beforehand. The valence-band top and the gap of 1.09 eV are HSE06's by our DFT code for the crystal's own cell, whose atoms were relaxed likewise, but on a k-mesh and with its symmetry kept. That hardly changed the gap.", "At each structure's end our DFT code searched for a lower electronic state, with the net spin free. The atoms were held in that search, so it can miss a state that is lower only once they have moved. For the states that count it found none more than 0.03 eV lower.", "With r²SCAN+rVV10, VASP also relaxed the states that are stable or nearly so in a larger supercell, of 96 atoms whose images lie 15.0 Å apart, and corrected them likewise. That changed their energies by +0.08 eV at +1, +0.08 eV at 0 and +0.21 eV at −1. In that cell they and the perfect crystal were last relaxed with four k-points in place of one, which by itself changed their energies by up to 0.06 eV, except that a state with a trapped or a widely spread carrier kept one, and takes that change from a state without it. HSE06 wasn't run in that cell, and its energies at those charges are given the same changes. Any other charge takes the change of the nearest one that was repeated without a trapped carrier. Where its own electron is spread and not trapped, that state takes the change of the one without it.", "As the Fermi level rises through the gap, the defect's charge goes from +1 to 0. (+1/0) lies 0.79 eV above the valence-band top and 0.30 eV below the conduction-band bottom. No negative state was found to be stable in the gap (though the crossing (0/−1) lies only 0.34 eV inside the conduction band).", "Counting from the valence-band top, the study from r²SCAN+rVV10's energies, in the same gap, has (+1/0) at 0.83 eV.", "At a charge of +1, it has 4 Sb at 2.78 Å, where Ga had 4 Sb at 2.65 Å. At a charge of 0, with one unpaired electron and 61% of the atoms' spin on one Hf, it has 4 Sb at 2.79 Å, where Ga had 4 Sb at 2.65 Å.", "At a charge of −1 it can rearrange, but the best such structure that was found misses being stable by 0.34 eV where it comes nearest: it has 4 Sb at 2.75 to 2.89 Å and 1 Ga at 2.77 Å, where Ga had 4 Sb at 2.65 Å, and lies 0.3 Å off the site, and one Ga atom has moved 1.8 Å towards the defect's site.", "The defect's own relaxation in HSE06 gained 0.00 eV at +1, 0.00 eV at 0, 0.02 eV at −1, 0.01 eV at −2 and 0.12 eV at −3.", "At a charge of 0 the defect can capture a hole from the valence-band top, which frees 0.79 eV. The atoms then move, by 1.7 amu^½ Å in mass-weighted distance, and give 0.07 eV to phonons, so the emission peaks at 0.72 eV. Of that relaxation, 0.02 eV is the correction for the cell's size, mostly for the ions' polarisation beyond it. The motion and its forces are only those within the cell. They relax too little within the cell for the phonons' energy to be told from noise, but by a classical estimate the band is 0.14 eV wide at half its height at 300 K. As it came, that energy is 27 meV, for a Huang–Rhys factor of 2.6, which is only for information. The two states' parabolas cross 1.9 eV up, which is the classical barrier to capture without light. Any error in HSE06's gap passes into these energies. This isn't the light of a transition within Hf's own d or f shells, which wasn't calculated. With so little relaxation the barrier can't be told from noise either. This hybrid's light, as it's calculated here, wasn't checked against measurement.", "Where Hf has a partly filled d or f shell, its levels are less sure, since its starting structures and spins come from semilocal functionals, and a hybrid too can misplace such a shell."], "on DD-RSH-CAM": ["Our DFT code then relaxed the perfect cell and seven of the defect's structures in DD-RSH-CAM, on the same lattice but without dispersion forces. The perfect cell's atoms moved by up to 0.02 Å, which gained 0.02 eV, and the defect's structures were given the same moves beforehand. The valence-band top and the gap of 1.16 eV are DD-RSH-CAM's by our DFT code for the crystal's own cell, whose atoms were relaxed likewise, but on a k-mesh and with its symmetry kept. That narrowed the gap by 0.01 eV. DD-RSH-CAM's share of exact exchange falls from 100% at short range to 8% at long range, which is the inverse of the crystal's electronic permittivity, and is half way between at 0.4 Å.", "At each structure's end our DFT code searched for a lower electronic state, with the net spin free. The atoms were held in that search, so it can miss a state that is lower only once they have moved. For the states that count it found none more than 0.03 eV lower.", "With r²SCAN+rVV10, VASP also relaxed the states that are stable or nearly so in a larger supercell, of 96 atoms whose images lie 15.0 Å apart, and corrected them likewise. That changed their energies by +0.08 eV at +1, +0.08 eV at 0 and +0.21 eV at −1. In that cell they and the perfect crystal were last relaxed with four k-points in place of one, which by itself changed their energies by up to 0.06 eV, except that a state with a trapped or a widely spread carrier kept one, and takes that change from a state without it. DD-RSH-CAM wasn't run in that cell, and its energies at those charges are given the same changes. Any other charge takes the change of the nearest one that was repeated without a trapped carrier. Where its own electron is spread and not trapped, that state takes the change of the one without it.", "As the Fermi level rises through the gap, the defect's charge goes from +1 to 0. (+1/0) lies 0.80 eV above the valence-band top and 0.36 eV below the conduction-band bottom. No negative state was found to be stable in the gap (though the crossing (0/−1) lies only 0.26 eV inside the conduction band).", "Counting from the valence-band top, the study from r²SCAN+rVV10's energies, in HSE06's gap of 1.1 eV, has (+1/0) at 0.83 eV. That puts (+1/0) 0.26 eV below HSE06's conduction-band bottom.", "At a charge of +1, it has 4 Sb at 2.78 Å, where Ga had 4 Sb at 2.66 Å. At a charge of 0, with one unpaired electron and 59% of the atoms' spin on one Hf, it has 4 Sb at 2.78 Å, where Ga had 4 Sb at 2.66 Å.", "At a charge of −1 it can rearrange, but the best such structure that was found misses being stable by 0.26 eV where it comes nearest: it has 4 Sb at 2.75 to 2.87 Å and 1 Ga at 2.78 Å, where Ga had 4 Sb at 2.66 Å, and lies 0.3 Å off the site, and one Ga atom has moved 1.8 Å towards the defect's site.", "The defect's own relaxation in DD-RSH-CAM gained 0.01 eV at +1, 0.01 eV at 0, 0.02 eV at −1, 0.02 eV at −2 and 0.12 eV at −3.", "At a charge of 0 the defect can capture a hole from the valence-band top, which frees 0.80 eV. The atoms then move, by 1.8 amu^½ Å in mass-weighted distance, and give 0.07 eV to phonons, so the emission peaks at 0.73 eV. Of that relaxation, 0.02 eV is the correction for the cell's size, mostly for the ions' polarisation beyond it. The motion and its forces are only those within the cell. They relax too little within the cell for the phonons' energy to be told from noise, but by a classical estimate the band is 0.14 eV wide at half its height at 300 K. As it came, that energy is 26 meV, for a Huang–Rhys factor of 2.7, which is only for information. The two states' parabolas cross 1.9 eV up, which is the classical barrier to capture without light. Any error in DD-RSH-CAM's gap passes into these energies. This isn't the light of a transition within Hf's own d or f shells, which wasn't calculated. With so little relaxation the barrier can't be told from noise either. This hybrid's light, as it's calculated here, wasn't checked against measurement.", "Where Hf has a partly filled d or f shell, its levels are less sure, since its starting structures and spins come from semilocal functionals, and a hybrid too can misplace such a shell."]}, "run_times": ["HSE06 single point, with a search for lower states, in our DFT code, 2 runs (48 atoms): 59 to 128 s each on 8 vCPUs (AMD EPYC).", "HSE06 relaxation, with a search for lower states, in our DFT code, 9 runs (48 atoms): 73 to 885 s each on 8 vCPUs (AMD EPYC, Intel Xeon).", "HSE06 band edges of the host in our DFT code (4 atoms): 7 s on 16 vCPUs (AMD EPYC).", "HSE06 relaxation of the host's own cell in our DFT code (4 atoms): 20 s on 8 vCPUs (Intel Xeon).", "HSE06 band edges of the host in our DFT code (4 atoms): 28 s on 8 vCPUs (Intel Xeon).", "DD-RSH-CAM single point, with a search for lower states, in our DFT code, 2 runs (48 atoms): 92 to 149 s each on 8 vCPUs (AMD EPYC).", "DD-RSH-CAM relaxation, with a search for lower states, in our DFT code, 9 runs (48 atoms): 109 to 1,437 s each on 8 vCPUs (AMD EPYC, Intel Xeon).", "DD-RSH-CAM band edges of the host in our DFT code (4 atoms): 7 s on 16 vCPUs (AMD EPYC).", "DD-RSH-CAM relaxation of the host's own cell in our DFT code (4 atoms): 11 s on 8 vCPUs (AMD EPYC).", "DD-RSH-CAM band edges of the host in our DFT code (4 atoms): 43 s on 8 vCPUs (Intel Xeon).", "HSE06 single point of a reference in our DFT code, 2 runs (2 to 4 atoms): 21 to 23 s each on 8 vCPUs (AMD EPYC).", "r²SCAN+rVV10 single point, with a search for lower states, in our DFT code, 3 runs (48 atoms): 35 to 59 s each on 8 vCPUs (AMD EPYC).", "r²SCAN+rVV10 single point of a reference in our DFT code, 2 runs (2 to 4 atoms): 5 to 6 s each on 8 vCPUs (AMD EPYC).", "G₀W₀ of the host in our DFT code (4 atoms): 18 s on 16 vCPUs (Intel Xeon).", "G₀W₀ of a doped supercell in our DFT code (48 atoms): 53 s on 16 vCPUs (AMD EPYC)."]}